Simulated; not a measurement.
{"formula": "Y3ReO7", "space_group": "C222_1", "property": "surface energy and band edges", "of": {"face": "(0 0 1)", "terminations": ["half a plane of O, with O at 0.10 Å and YRe at 0.28 Å beneath it as cut", "half a plane of O, with Y2O3 at 1.57 Å beneath it as cut"]}, "method": {"name": "r²SCAN on a slab", "program": "dft"}, "notes": ["The cut leaves half of one plane on each side, and a face that ends in a whole plane can have very different values.", "The cut breaks 16.6 Y–O (2.28 to 3.05 Å) and 3.8 Re–O (1.89 to 2.00 Å) bonds per nm², for the two new faces together.", "The slab's two sides differ, so its energy and stress are their means, and any pair of numbers is in the order of the terminations.", "The slab is bare and stoichiometric. A learned potential (PET-OMat) chose its cut.", "The values leave out spin–orbit coupling.", "The remaining notes are on the crystal's structure and ground state.", "The magnetic orders were compared without spin–orbit coupling, which is strong on Re, and can change which is lowest.", "r²SCAN can choose the wrong magnetic order, or give one to a crystal that really has none."], "caution": "Some of these results are doubtful; see the notes after them.", "values": {"mean_surface_energy_J_per_m2": null, "ionisation_energy_eV": null, "electron_affinity_eV": null}, "structure": {"cell": {"a": 7.478, "b": 10.467, "c": 7.395}, "sites": [["Y", "4a", 0.0379, 0, 0], ["Y", "8c", 0.2321, 0.2676, 0.7569], ["Re", "4a", 0.502, 0, 0], ["O", "4b", 0, 0.13, 0.25], ["O", "4b", 0, 0.5727, 0.25], ["O", "4b", 0, 0.8631, 0.25], ["O", "8c", 0.1748, 0.3705, 0.038], ["O", "8c", 0.2029, 0.378, 0.4762]], "relaxed_in": "r²SCAN", "starting_structure": "a calculated one from the Materials Cloud three-dimensional crystals database, as copied in the data set Massive Atomic Diversity", "slab": {"atoms": 132, "thickness_A": 22.2, "surface_cell": {"a": 6.43, "b": 12.38, "gamma": 100.5}}}, "ground_state": {"method": "r²SCAN", "program": "dft", "energy_above_hull_meV_per_atom": 24, "magnetic_order": "antiferromagnetic"}, "notes_on_the_results": {"notes": ["As cut, the slab has an electric field inside, from a polar cut or from charge that passes between its sides, and it wasn't relaxed. Another termination of this face needn't have one. Such a field tilts a slab's levels, and makes its energy depend on its thickness. So its figures are unreliable, and none is given as a value.", "The remaining notes are on the crystal's structure and ground state.", "Without a U, the gap in r²SCAN of a compound with moments on an open d shell can be several times too narrow."], "on_the_method": {"known_error": "None applies, since it gives no value."}}, "run_times": {"this_property": ["The learned potential PET-OMat, first guess at the structure, which DFT may not use (22 atoms): 10 s on 4 vCPUs (AMD EPYC).", "The learned potential PET-OMat, screening and relaxations of candidate slabs, 5 runs: from 83 s (at most 96 atoms, 1 face) to 13 min (at most 96 atoms, 13 faces) on 16 vCPUs (AMD EPYC), summing to 22 min.", "r²SCAN relaxation in a fixed cell, 4 runs (spin-polarised, cell with vacuum): from 2.4 min (44 atoms, 16 k-points, 8 steps) to 3.8 min (132 atoms, 6 k-points, 7 steps) on 16 vCPUs (AMD EPYC), summing to 13 min.", "r²SCAN single point, 22 runs (spin-polarised): from 24 s (22 atoms, 5×5×5 k-mesh) to 15 min (132 atoms, 15 k-points, cell with vacuum) on 16 vCPUs (AMD EPYC), summing to 86 min.", "r²SCAN single point, 3 runs (spin-polarised, cell with vacuum): from 9.9 min (110 atoms, 54 k-points) to 20 min (132 atoms, 45 k-points) on 32 vCPUs (AMD EPYC), summing to 46 min.", "r²SCAN single point with band energies, 3 runs (spin-polarised): from 14 s (22 atoms, 64 k-points, bands at 1 k-point) to 7.5 min (132 atoms, 12 k-points, bands at 14 k-points, cell with vacuum) on 16 vCPUs (AMD EPYC), summing to 11 min.", "r²SCAN single point with band energies (22 atoms, 36 k-points, bands at 1 k-point, spin-polarised): 36 s on 4 vCPUs (AMD EPYC).", "HSE06 single point with band energies (22 atoms, 36 k-points, bands at 2 k-points, spin-polarised): 77 s on 16 vCPUs (AMD EPYC).", "HSE06 single point, 2 runs (spin-polarised, cell with vacuum): 3.9 min (44 atoms, 9 k-points) and 16 min (88 atoms, 6 k-points) on 16 vCPUs (AMD EPYC).", "Together these used 65 vCPU-hours.", "These runs were for 6 cuts of its faces together."]}}